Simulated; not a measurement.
{"formula": "La6Zn5Sb", "space_group": "Cmmm", "property": "magnetic ground state among collinear orders", "method": {"name": "r²SCAN", "program": "dft", "known_error": "On metals with no moment on V to Ni or in an f shell in our tests, it told rightly whether a magnet has a net moment or is an antiferromagnet in 4 of 7, gave moments to 7 of 18 that have no magnetic order, and made weak magnets' moments several times too large. Its competing phases and elements may have used any of our builds. Put on one zero, their energies agreed within 0.13 meV per atom in nine of ten, but about one magnetic run in fifty ended in another state."}, "notes": ["The values leave out spin–orbit coupling."], "values": {"magnetic_order": "none", "kind_of_order_is_decided_in_this_method": true, "net_moment_μB_per_formula_unit": 0.0}, "structure": {"cell": {"a": 5.351, "b": 16.225, "c": 7.567}, "sites": [["La", "4k", 0, 0, 0.2465], ["La", "8n", 0, 0.3314, 0.2387], ["Zn", "2b", 0.5, 0, 0], ["Zn", "4i", 0, 0.1633, 0], ["Zn", "4j", 0, 0.1816, 0.5], ["Sb", "2c", 0.5, 0, 0.5]], "relaxed_in": "r²SCAN", "starting_structure": "a calculated one from the Alexandria database"}, "ground_state": {"method": "r²SCAN", "program": "dft", "energy_above_hull_meV_per_atom": 53}, "notes_on_the_results": {"notes": ["No lower state came from starting with parallel or opposed spins."]}}